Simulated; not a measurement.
{"guest": "O", "face": "tetragonal MoSi₂(110)", "about": "O in place of Mo, from the face inwards. That bears on whether it gathers at the face of a growing film of MoSi2, or is buried in it. The face was cut from the crystal with a = 3.22, c = 7.87 Å, with Mo and Si outermost.", "method": "Plane-wave PAW DFT in VASP 6.6.1, with its usual datasets at 450 eV. rev-vdW-DF2 made the structures, from the proposals of the learned potential PET-MAD. RPBE, BEEF-vdW and r²SCAN+rVV10 are single points on those, with all lengths scaled to each one's own lattice. The face is an ideal one, in a small cell with no other defect, and energies are electronic unless they say otherwise. The slab is Mo18Si36, 11.4 Å thick with its lowest 18 atoms held, in a cell of 0.54 nm² by 24.9 Å. Its k-mesh is 3×3 for structures and 5×5 for energies, which are extrapolated from a Gaussian smearing of 0.2 eV, and have a dipole correction. The slab's runs have no spin, and each state was tested for a magnet from one start in rev-vdW-DF2. Against rev-vdW-DF2's, lengths are +0.5% in RPBE, +0.0% in BEEF-vdW, -0.5% in r²SCAN+rVV10. The guest is counted from H2O less H2, in the gas, and the atom that it replaces from solid Mo, which needn't be in equilibrium with this compound.", "search": "One Mo atom was replaced in each of 3 of its planes. At each site, PET-MAD relaxed 32 starts up to 1.5 Å off the site, and DFT the lowest one or two that stayed within 2.4 Å of it and left the other atoms on theirs. Any structure in which whole planes of the film had slid was set aside, even if lower, since these values are for the unfaulted film. The guest may be lower between the atoms, on top of the face, or where a neighbour has filled the site, none of which is sought here, and nor is any barrier.", "known_errors": ["Our check against measurements, mostly quoted ones, had only lone atoms in pure metals, with no halogen and only two on a lattice site. It added the interstitials' zero-point energies. For the deepest H's energy against the enthalpy of solution in the bulk, in 14 cases (H), rev-vdW-DF2 was off by a mean 0.11 eV (24% of their mean size), and by 21% in the changes between them, which met our mark. The first figure is 42% in RPBE, 52% in BEEF-vdW and 23% in r²SCAN+rVV10. For the face's state against the deepest, beside the enthalpy of segregation, in 15 cases (C, S, Si and H), rev-vdW-DF2 was off by a mean 0.29 eV (23% of their mean size), and by 56% in the changes between them, which missed our mark. The first figure is 25% in RPBE, 25% in BEEF-vdW and 30% in r²SCAN+rVV10. Those on a lattice site were off by 0.70 eV (50%) and 0.75 eV (79%), against measurements that we had marked beforehand as weak.", "In random samples, the differences between a case's states and tops moved by a mean 0.01 eV (1% of their mean size) and at most 0.10 eV, in 174 cases, with two more k-points each way in rev-vdW-DF2. Lone atoms' formation energies then moved by a mean 0.01 eV (1% of their mean size) and at most 0.14 eV, in 171 cases. The Bader charges' grid wasn't tested.", "Our DFT code, a second code with its own datasets, differed on the energies between states and tops by a mean 0.02 eV (1% of their mean size) and at most 0.14 eV, in 122 cases, and in r²SCAN+rVV10 by a mean 0.02 eV (1% of their mean size) and at most 0.15 eV, in 122 cases. It didn't repeat the formation energies.", "On lattice sites, a larger slab moved those differences in rev-vdW-DF2 by a mean 0.11 eV (13% of their mean size) and at most 0.53 eV, in 18 cases, and the formation energies by a mean 0.09 eV (5% of their mean size) and at most 0.59 eV, in 20 cases.", "Between the atoms, a larger slab moved those differences in rev-vdW-DF2 by a mean 0.08 eV (4% of their mean size) and at most 0.37 eV, in 9 cases, and the formation energies by a mean 0.05 eV (4% of their mean size) and at most 0.20 eV, in 9 cases.", "With three times the starts, on the same potential, 1 of 119 states and 1 of 15 tops were new or over 0.05 eV lower."], "sites": [{"site_under_the_outermost_atoms_Å": 0.1, "outcome": "No minimum was found with the guest on that site. DFT's starts ended 3 with the guest over 2.4 Å from the site."}, {"site_under_the_outermost_atoms_Å": 2.3, "the_guest_lies": "beside or over the vacancy, rather than in it", "formation_energy_eV": {"rev-vdW-DF2": 3.4, "RPBE": 3.97, "BEEF-vdW": 3.84, "r²SCAN+rVV10": 3.81, "range": "0.57 eV, 15% of their mean size", "signs": "agree"}, "energy_over_that_at_4.6_Å_eV": {"rev-vdW-DF2": -0.31, "RPBE": -0.29, "BEEF-vdW": -0.32, "r²SCAN+rVV10": -0.32, "range": "0.03 eV, 10% of their mean size", "signs": "agree"}, "in_rev-vdW-DF2": {"move_off_the_site_Å": 1.27, "height_over_the_clean_face's_outermost_atoms_Å": -2.56, "nearest_neighbours_Å": {"Si": [1.71, 1.88, 1.96]}, "bader_charge_e": -1.67, "largest_move_of_a_film_atom_Å": 0.36, "it_and_its_neighbours_Å": "O 0.00 0.00 -2.56; Si -0.59 1.57 -2.21; Si 0.16 0.11 -4.43; Si -1.70 -0.94 -2.29"}}, {"site_under_the_outermost_atoms_Å": 4.6, "the_guest_lies": "beside or over the vacancy, rather than in it", "formation_energy_eV": {"rev-vdW-DF2": 3.71, "RPBE": 4.27, "BEEF-vdW": 4.16, "r²SCAN+rVV10": 4.14, "range": "0.56 eV, 14% of their mean size", "signs": "agree"}, "in_rev-vdW-DF2": {"move_off_the_site_Å": 1.28, "height_over_the_clean_face's_outermost_atoms_Å": -4.82, "nearest_neighbours_Å": {"Si": [1.72, 1.89, 1.97]}, "bader_charge_e": -1.66, "largest_move_of_a_film_atom_Å": 0.28, "it_and_its_neighbours_Å": "O 0.00 0.00 -4.82; Si -0.61 1.58 -4.54; Si 0.16 0.11 -6.70; Si -1.71 -0.95 -4.56"}}], "run_times": ["rev-vdW-DF2 single points on a crystal at several volumes in VASP, 2 runs (1 to 3 atoms): 353 to 444 s each on 16 vCPUs (AMD EPYC).", "RPBE single points on a crystal at several volumes in VASP, 2 runs (1 to 3 atoms): 25 to 72 s each on 16 vCPUs (AMD EPYC).", "BEEF-vdW single points on a crystal at several volumes in VASP, 2 runs (1 to 3 atoms): 420 to 454 s each on 16 vCPUs (AMD EPYC).", "r²SCAN+rVV10 single points on a crystal at several volumes in VASP, 2 runs (1 to 3 atoms): 94 to 568 s each on 16 vCPUs (AMD EPYC).", "a search with the learned potential PET-MAD, 4 runs (54 atoms): 43 to 142 s each on 16 vCPUs (AMD EPYC, Intel Xeon).", "rev-vdW-DF2 relaxation of a slab in VASP, with the learned potential PET-MAD choosing the steps, 9 runs (54 atoms): 349 to 1,751 s each on 16 vCPUs (AMD EPYC, Intel Xeon).", "rev-vdW-DF2 single point on a slab in VASP, with Bader's charges by critic2, 4 runs (54 atoms): 416 to 661 s each on 16 vCPUs (AMD EPYC).", "RPBE, BEEF-vdW and r²SCAN+rVV10 single points on a slab in VASP, 3 runs (54 atoms): 1,929 to 2,159 s each on 16 vCPUs (Intel Xeon).", "rev-vdW-DF2 test for spin in VASP, 3 runs (54 atoms): 1,167 to 6,096 s each on 16 vCPUs (AMD EPYC).", "rev-vdW-DF2 relaxation of a molecule, and its single points in four functionals, in VASP, 2 runs (2 to 3 atoms): 132 to 209 s each on 16 vCPUs (AMD EPYC)."]}